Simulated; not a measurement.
{"formula": "Cu2MgO4", "space_group": "Cmcm", "property": "Bader charges", "method": {"name": "r²SCAN, with Bader's analysis of the density", "program": "our DFT code", "known_error": "In our tests on over 100 crystals, our DFT code's and VASP's mean charges of an element differed by 0.01 e in the median, and by about 0.3 e at most, in perchlorates, where our DFT code's match a calculation with all the electrons."}, "notes": ["Sites are numbered by element in the order of the structure's list, and are given only where an element's atoms differ by 0.05 e or more.", "A Bader charge is not an oxidation state: in a salt it's usually smaller, and in an alloy it also counts how the atoms share the space.", "Our own script averages the atoms' charges, and gives any maximum of the density on a bond between two like atoms of a non-metal or metalloid to those atoms.", "The remaining notes are on the crystal's structure and ground state.", "r²SCAN can choose the wrong magnetic order, or give one to a crystal that really has none."], "caution": "The crystal's structure or ground state is in some doubt; see the notes after the results.", "values": {"mean_charges_e": {"Cu": 1.42, "Mg": 1.77, "O": -1.15}, "charges_of_unlike_sites_e": {"O1": -1.09, "O2": -1.26, "O3": -1.13}, "mean_basin_volumes_Å3": {"Cu": 7.5, "Mg": 4.7, "O": 11.1}}, "structure": {"cell": {"a": 2.868, "b": 9.418, "c": 9.474}, "sites": [["Cu", "8f", 0, 0.3665, 0.0708], ["Mg", "4c", 0, 0.1084, 0.25], ["O", "4a", 0, 0, 0], ["O", "4c", 0, 0.46, 0.25], ["O", "8f", 0, 0.2742, 0.6141]], "relaxed_in": "r²SCAN", "starting_structure": "a calculated one from the Materials Project"}, "ground_state": {"method": "r²SCAN", "program": "our DFT code", "energy_above_hull_meV_per_atom": 74, "magnetic_order": "antiferromagnetic"}, "notes_on_the_results": {"notes": ["The remaining notes are on the crystal's structure and ground state.", "Another structure of this formula, one from the Materials Project in space group I4_1/a, lies 63 meV per atom below the crystal.", "Without a U, the gap in r²SCAN of a compound with moments on an open d shell can be several times too narrow."]}, "run_times": {"this_property": ["Our DFT code, r²SCAN single point with Bader charges (28 atoms, 162 k-points, spin-polarised): 17 s on 16 vCPUs (AMD EPYC)."]}}